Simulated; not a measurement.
{"formula": "Y2MnNi4Ge3", "space_group": "P-4m2", "property": "electric field gradients and quadrupole couplings", "method": {"name": "r²SCAN", "program": "our DFT code", "known_error": "In our tests on 74 crystals, none a known magnet or with a U, 83 quadrupole couplings lay typically 10% from the measured ones, but small ones can be far off, and in four salts with nearly degenerate d orbitals Fe's Mössbauer splittings were mostly 1.6 to 3 times too large."}, "notes": ["The gradients are for atoms at rest. Vzz is the tensor's principal value of largest size. A coupling is the size of eQVzz/h, for the isotope's tabulated quadrupole moment Q (Stone, IAEA, INDC(NDS)-0833, 2021). A site's number counts its element's sites in the structure's order.", "The gradients are those of the magnetic state, whose order, uneven filling of the orbitals or slight distortion can give a site a gradient or an asymmetry that the structure's symmetry forbids. Where it makes a site's atoms differ, the largest is given. An NQR line leaves out the hyperfine field of that order, which would split it.", "The remaining notes are on the crystal's structure and ground state.", "r²SCAN can give a metal moments that are too large, or that the real one lacks, and can choose the wrong order."], "caution": "Some of these results are doubtful; see the notes after them.", "values": {"sites": {"Y": {"Vzz_1e21_V_per_m2": -2.7, "asymmetry": 0.78}, "Mn": {"Vzz_1e21_V_per_m2": 0.8, "asymmetry": 0.0, "Vzz_axis": "along c", "isotope": "55Mn", "quadrupole_coupling_size_MHz": 6.35, "highest_NQR_line_MHz": 1.91}, "Ni1": {"Vzz_1e21_V_per_m2": null}, "Ni2": {"Vzz_1e21_V_per_m2": 0.13, "asymmetry": 0.0, "isotope": "61Ni", "quadrupole_coupling_size_MHz": 0.504, "highest_NQR_line_MHz": 0.252}, "Ni3": {"Vzz_1e21_V_per_m2": -3.73, "asymmetry": 0.74, "isotope": "61Ni", "quadrupole_coupling_size_MHz": 14.6, "highest_NQR_line_MHz": 7.94}, "Ge1": {"Vzz_1e21_V_per_m2": 1.05, "asymmetry": 0.0, "isotope": "73Ge", "quadrupole_coupling_size_MHz": 4.96, "highest_NQR_line_MHz": 0.827}, "Ge2": {"Vzz_1e21_V_per_m2": 0.56, "asymmetry": 0.33, "isotope": "73Ge", "quadrupole_coupling_size_MHz": 2.64, "highest_NQR_line_MHz": 0.436}}}, "structure": {"cell": {"a": 4.019, "c": 9.775}, "sites": [["Y", "2g", 0, 0.5, 0.256], ["Mn", "1a", 0, 0, 0], ["Ni", "1c", 0.5, 0.5, 0.5], ["Ni", "1d", 0, 0, 0.5], ["Ni", "2g", 0, 0.5, 0.8676], ["Ge", "1b", 0.5, 0.5, 0], ["Ge", "2g", 0, 0.5, 0.6298]], "relaxed_in": "r²SCAN", "starting_structure": "a calculated one from the Alexandria database"}, "ground_state": {"method": "r²SCAN", "program": "our DFT code", "energy_above_hull_meV_per_atom": 26, "magnetic_order": "antiferromagnetic"}, "notes_on_the_results": {"notes": ["In 10²¹ V/m², Vzz comes out as −0.31 (asymmetry 0.00) at Ni1. That isn't given as a value, since it changes much with the k-points.", "By Löwdin's projections, Mn's d orbitals hold 5.58 electrons, and dxy + dx²−y² − (dxz + dyz)/2 − dz² is +0.01, with z along the axis of Vzz. These counts move charge from anions to cations, so they compare only between sites with like neighbours, and to about 0.03 electron. A positive imbalance makes Vzz more positive, but uneven p orbitals, which aren't counted, often outweigh it.", "The gradient at Ni2 and Ni3 is less sure than the known error says. In our repeats of gradients over 0.3 × 10²¹ V/m² that passed our other checks, our DFT code's and VASP's sizes differed by over a quarter at 17 of 48 sites of Ni and 12 of 44 of Ir, against 4% of all others.", "At Y, Ni2, Ni3, Ge1 and Ge2, a coarser mesh of k-points may change the gradient by up to a quarter, or by 0.04 × 10²¹ V/m² where it is small.", "The remaining notes are on the crystal's structure and ground state.", "Against the structure on which the magnetic orders were first compared, the lowest one's relaxation strains the crystal by up to 2.5% and shifts atoms by up to 0.05 Å."]}, "run_times": {"this_property": ["Our DFT code, r²SCAN single point with electric field gradients, 2 runs (20 atoms, spin-polarised): 2.0 min (294 k-points) and 3.0 min (576 k-points) on 16 vCPUs (AMD EPYC).", "Our DFT code, r²SCAN single point (20 atoms, 400 k-points, spin-polarised): 2.0 min on 16 vCPUs (AMD EPYC).", "Together these used 1.9 vCPU-hours."]}}